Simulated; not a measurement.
{"formula": "ZrV2", "space_group": "Fd-3m", "property": "relaxed structure and ground state", "method": {"name": "r²SCAN", "program": "dft", "in_general": "The crystal is relaxed with density functional theory in a plane-wave PAW code, using r²SCAN, a meta-GGA functional, with spin. DFT starts from a learned potential's guess (PET-MAD or PET-OMat) where that lies near the starting structure, and from the starting structure too where the guess goes far. A few collinear magnetic orders are tried wherever a moment survives, and the relaxation keeps the starting symmetry unless such an order lowers it. All this is at 0 K, for perfectly ordered crystals, without zero-point energy, spin–orbit coupling, a Hubbard U or long-range dispersion forces.", "caveats": ["In our tests r²SCAN made most magnetic metals' net moments too large, a few by over half. A weak moment can be several times too large, and even a large one may not be real."]}, "notes": ["In our tests r²SCAN made most magnetic metals' net moments too large, a few by over half. A weak moment can be several times too large, and even a large one may not be real."], "structure": {"origin_choice": 2, "cell": {"a": 7.42}, "sites": [["Zr", "8a", 0.125, 0.125, 0.125], ["V", "16d", 0.5, 0.5, 0.5]], "relaxed_in": "r²SCAN", "starting_structure": "a measured one from the Crystallography Open Database", "before_relaxation": {"space_group": "Fd-3m", "origin_choice": 2, "cell": {"a": 7.439}, "sites": [["Zr", "8a", 0.125, 0.125, 0.125], ["V", "16d", 0.5, 0.5, 0.5]]}}, "values": {"volume_Å3_per_atom": 17.02, "density_g_per_cm3": 6.28, "formation_energy_eV_per_atom": 0.063, "cohesive_energy_eV_per_atom": 4.95, "band_gap_eV": 0.0, "magnetic_order": "antiferromagnetic", "net_spin_moment_μB_per_formula_unit": 0.0, "largest_atomic_spin_moment_μB": 1.18}, "measured": ["Measured at an unlisted temperature: a = 7.439 Å (Physica Status Solidi, Sectio A: Applied Research 31, 655, 1975; COD 1539828). The relaxed volume is 0.8% smaller."], "notes_on_the_results": {"notes": ["Relaxed ZrV₂: space group Fd-3m, 6 atoms in the primitive cell, 17.02 Å³ per atom, 6.28 g/cm³", "Neighbours: Zr has 12 V at 3.08 Å and 4 Zr at 3.21 Å. V has 6 V at 2.62 Å and 6 Zr at 3.08 Å [icosahedron].", "Formation energy: 0.063 eV per atom, from ω-Zr (space group P6/mmm, lower in r²SCAN than its usual form) and bcc V (space group Im-3m).", "Magnetism: undecided, since the lowest states are too close to rank with confidence. One has a net moment of 0.8 μB per formula unit, and the results here are for another, which is antiferromagnetic, with no net moment. Spins are opposed in 2/3 of the V–V pairs at 2.62 Å. The spins form alternating (100) layers, 1.9 Å apart. The moments within atomic spheres, whose radii are about 0.4 of each atom's shortest bond and so grow with it, are V ±1.18 μB.", "This is the lowest state found from eight collinear starts. On the structure to which parallel spins first relaxed, rougher runs with fewer k-points give the states these energies in meV per V, by the share of V–V pairs that are opposed: this order (2/3 at 2.59 Å and 2/3 at 4.49 Å), −22; half at 2.59 Å and half at 4.49 Å (0.8 to 1.3 μB on V), −21; 2/3 at 2.59 Å and 1/3 at 4.49 Å (0.5 μB on V), −2.0; parallel (0.5 μB on V), −1.0; no moments, 0. With each relaxed and with the full k-points, this state lies 17.4 meV per V below parallel spins. The list leaves out further states, from +4.7 up.", "Parallel spins gain 17.2 meV per V over the state without moments, to which they first led, when they are relaxed from the opposed order's structure and larger moments. The comparison of the orders is with that state.", "This order strains the crystal by up to 0.3%, which is averaged out in the structure above.", "Band gap (r²SCAN): none, so it is a metal. The density of states at the Fermi level, averaged over about 0.1 eV, is 1.42 per eV per atom."]}, "run_times": {"this_calculation": ["r²SCAN single point, 14 runs: from 5 s (6 atoms, 5×5×5 k-mesh, spin-polarised) to 1.9 min (12 atoms, 216 k-points, spin-polarised, light settings) on 4 vCPUs, summing to 5.5 min.", "r²SCAN single point (6 atoms, 10×10×10 k-mesh, spin-polarised): 8 s on 16 vCPUs (AMD EPYC).", "r²SCAN relaxation, 2 runs (6 atoms, 7×7×7 k-mesh, 5 steps): 9 s and 17 s (spin-polarised) on 4 vCPUs (Intel Xeon).", "r²SCAN relaxation, 2 runs (6 atoms, 7×7×7 k-mesh, spin-polarised): 19 s (7 steps) and 23 s (6 steps) on 16 vCPUs.", "r²SCAN single point (12 atoms, 216 k-points, spin-polarised, light settings): 2.7 min on 4 vCPUs (Intel Xeon).", "r²SCAN single point with band energies (6 atoms, 10×10×10 k-mesh, bands at 326 k-points, spin-polarised): 14 s on 16 vCPUs (AMD EPYC).", "Together these used 52 vCPU-minutes."]}}